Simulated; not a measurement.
{"property": "binding of a point defect to a dislocation", "host": "AlAs", "host_structure": "zinc-blende", "dislocation": "90° Shockley partial", "burgers_vector": "1/6⟨112⟩, 2.32 Å long", "line": "⟨110⟩", "glide_plane": "{111}", "core": "Al core", "form": "glide set, with the double-period reconstruction", "defect": "P in place of As", "series": ["Substitutes for As, and its vacancy, at the 90° Shockley partial (Al core; double period) in AlAs, by defect", "P in place of As at the dislocations of AlAs, by dislocation"], "definition": "The defect's energy in the perfect crystal less that at its best place found at the core, each over the same cell without it, so that a positive value means attraction. The defect is defined by the atoms added and removed, and may take any shape. The main value has the Fermi level at the middle of each method's own gap, and on each side the charge that HSE06 makes stable there, among those found. The cores' own bands keep their filling.", "cell": "A periodic cell of 576 atoms, 16.1 Å long along the line, has two straight dislocations of opposite sign, joined by a ribbon of intrinsic stacking fault. Each lies 20 Å from the nearest other, and the cell was strained to cancel its mean stress, except along the line. The two cores are chemically unlike, and can carry opposite charges, which shifts each one's electrostatic potential. One dislocation takes the defect.", "method": "Plane-wave PAW DFT in our DFT code, at 0 K, with no vibrations or spin–orbit coupling. Every run has a cutoff of 330 eV (the middle of its fade, and below the program's default for many elements), with our DFT code's larger frozen core for As, and Gaussian smearing of 0.01 eV. r²SCAN relaxed the structures, at its own lattice. The values in HSE06 and a dielectric-dependent r²SCAN hybrid (12.1% exact exchange, which is 1/ε∞ in r²SCAN) are single points on those. Each supercell's energy follows our DFT code's search for lower electronic states, magnetic ones included. The reference is a perfect supercell of 576 atoms with the same length along the line. Forces are under 0.02 eV/Å, at the k-point (¼, ¼, ¼). Charged cells have Kumagai and Oba's correction, with r²SCAN's static permittivity (a mean of 10.3), and the two cells are aligned by the potential at the atoms farthest from the cores. A charge counts only where our own test finds its carriers bound to the defect, and not spread through the cell or along a core. A carrier that only a hybrid's own relaxation would trap is missed.", "search": "At the core the learned potential PET-MAD made 64 relaxations, from unlike sites and from random leaps. At each charge of the main search another learned potential relaxed 44 starts. DFT relaxed 27 structures: the lowest of those and some sites picked for their strain or bonding, and at other charges its own lowest and some with a bond opened. The perfect crystal was searched likewise, with 3 in DFT.", "known_errors": "This kind of calculation missed its small check against measurements. In Si, r²SCAN binds neutral O 44% and neutral B 90% more strongly than measured, and neutral Au 53% more weakly, though measurements average over sites. A weaker check of sites, mostly against images of nitride alloys, passed with 9 of 10: in eight cases in GaN, AlN and diamond (four from one experiment) r²SCAN puts the solute on the observed side of the core, as its size alone would, and in GaN it picks the dislocation that gathers more Al, but not the one that gathers more Mg. Binding energies in other hosts, and the charge levels, are unchecked. In 15 repeats, a cell with 1.8 times the atoms changed r²SCAN's binding by 0.025 eV (3%) on average, and by up to 0.08 eV (20%) for a charged dopant in GaAs. In 5, a longer line changed it by 0.016 eV (1%) on average. In 29 random cases, two searches from different seeds, one twice as wide and neither with exchanges of atoms, gave main values within 0.05 eV in 25. For a vacancy and an interstitial in SiC they differed by 0.6 and 0.7 eV (19 and 66%). In 6 cases the energy at some charge differed by over 0.1 eV, so the other charges and the levels are less sure. On 67 bindings in 14 semiconductors, r²SCAN in VASP differed by 0.024 eV (2%) on average, and at most by 0.18 eV (43%), for Cu in InP. That leaves out five in which VASP ended in another spin state, and those in which it gave no value. In 58 tests of r²SCAN, PBEsol and RPBE on small cells, these settings gave forces within 0.5% of those at 600 eV with the default cores.", "charge": {"at_the_core": 0, "in_the_perfect_crystal": 0}, "binding_energy_eV": {"r²SCAN": 0.1, "HSE06": 0.1, "dielectric-dependent r²SCAN hybrid": 0.1}, "by_charge": {"+3": {"r²SCAN at the core": "4 Al at 2.36–2.40 Å, 1.0 μB, but not stable while the clean core is neutral, so the core itself may hold these carriers", "r²SCAN in the perfect crystal": "not calculated"}, "+2": {"r²SCAN at the core": "4 Al at 2.37–2.40 Å, 0.0 μB, but not stable while the clean core is neutral, so the core itself may hold these carriers", "r²SCAN in the perfect crystal": "leaves holes in a band"}, "+1": {"r²SCAN at the core": "4 Al at 2.35–2.39 Å, 1.0 μB, but not stable while the clean core is neutral, so the core itself may hold these carriers", "r²SCAN in the perfect crystal": "not calculated"}, "0": {"r²SCAN at the core": "4 Al at 2.35–2.39 Å, 0.0 μB", "r²SCAN in the perfect crystal": "4 Al at 2.40 Å, 0.0 μB", "binding_eV": {"r²SCAN": 0.1, "HSE06": 0.1}}, "−2": {"r²SCAN at the core": "changes the other dislocation's bonds, probably by passing carriers to it", "r²SCAN in the perfect crystal": "leaves electrons in a band"}}, "charge_levels": {"about": "Transitions between the charges that count, in eV above the perfect crystal's valence edge, so with no shallow, hydrogen-like ones. HSE06 has only the charges that r²SCAN makes stable, or nearly so, in or near its gap, at the core or in the crystal. The core's are given only within the window in which the clean core stays neutral, as judged by the clean array's bands and by opening a bond to trap two carriers. Here it's narrowed by a deeper trap, which separate runs found by relaxing a guest's charged form without the guest.", "r²SCAN": {"crystal's_gap": 1.81, "in_the_perfect_crystal": "none found", "window": [0.81, 1.29], "at_the_core": "none found", "binding_eV_with_the_Fermi_level_at_the_window's_ends": [0.11, 0.1]}, "HSE06": {"crystal's_gap": 2.09, "in_the_perfect_crystal": "none found", "window": [0.97, 1.68], "at_the_core": "none found", "binding_eV_with_the_Fermi_level_at_the_window's_ends": [0.11, 0.1]}}, "by_place": {"about": "r²SCAN's binding at each unlike place that it relaxed, with the charge 0 there and in the perfect crystal. It leaves out 1 where the defect didn't hold that charge or the other dislocation changed, which may be lower.", "columns": ["x from the core's middle (Å)", "y", "the clean site's volume (% over the crystal's)", "nearest atoms", "binding (eV)"], "rows": [[-3.6, 3.0, -2.7, "4 Al at 2.35–2.39 Å", 0.1], [3.3, 3.0, -3.3, "4 Al at 2.34–2.39 Å", 0.1], [-4.4, -0.4, -3.1, "4 Al at 2.35–2.40 Å", 0.07], [4.1, -0.4, -3.1, "4 Al at 2.36–2.40 Å", 0.07], [-10.6, -10.2, 0.1, "4 Al at 2.40 Å", 0.0, "between the dislocations"], [0.7, -0.4, 1.4, "4 Al at 2.37–2.46 Å", 0.0], [1.1, -3.6, 4.6, "4 Al at 2.40–2.50 Å", -0.14], [-2.4, -3.5, 8.1, "4 Al at 2.43–2.54 Å", -0.19]]}, "structures_in_r²SCAN": {"about": "Of the main states. Atoms are given in Å from the guest, with z along the line, and at the core y normal to {111}. The crystal's nearest neighbours are 2.46 Å apart. A Löwdin charge depends on its basis, and suits only a comparison of the two places.", "clean_core": {"period_ang": 8.03, "in_8.03_ang_of_line": {"rings_of_3_4_5_or_7_atoms": {"5": 4, "7": 8}, "atoms_without_their_four_usual_neighbours": {"Al bonded to 1 Al and 3 As": 4}}, "shortest_and_longest_bonds_ang": {"Al–As": [2.4, 2.6], "Al–Al": [2.57, 2.58]}, "least_and_greatest_bond_angle_deg": [92, 136]}, "at_the_core": {"ang_from_the_core's_middle": 4.7, "side": "the extra half-plane's (compressed)", "clean_site's_Voronoi_volume_percent_over_the_crystal's": -2.7, "clean_site's_neighbours": {"Al": 4}, "nearest_atoms": "4 Al at 2.35–2.39 Å", "ang_off_its_site": 0.01, "host_atoms_that_moved_over_0.3_bonds": 0, "Lowdin_charge_e": -0.35, "moment_added_to_the_cell_muB": 0.0, "atoms": ["P 0.00 0.00 0.00", "Al -1.05 0.71 1.98", "Al -1.05 0.71 -1.98", "Al 2.24 0.74 -0.05", "Al 0.46 -2.34 0.26", "As -0.55 -3.35 -1.82", "As -3.33 -0.15 -1.99", "As -3.34 -0.15 2.01", "As 3.40 -0.07 1.93", "As 2.28 3.19 -0.04", "As -1.15 3.17 2.01", "As -1.15 3.16 -2.02", "Al 2.79 -2.40 1.37", "As 3.38 -0.09 -2.07", "As 0.06 -0.14 3.99", "As 0.05 -0.14 -4.01", "As -0.82 -3.41 2.08", "Al -2.93 -2.60 -1.95"]}, "in_the_perfect_crystal": {"nearest_atoms": "4 Al at 2.40 Å", "ang_off_its_site": 0.0, "host_atoms_that_moved_over_0.3_bonds": 0, "Lowdin_charge_e": -0.35, "moment_added_to_the_cell_muB": 0.0, "relaxation_volume_from_the_cell's_pressure_ang3": -5.0, "atoms": ["P 0.00 0.00 0.00", "Al 0.00 -2.40 0.00", "Al 2.26 0.80 0.00", "Al -1.13 0.80 -1.96", "Al -1.13 0.80 1.96", "As -1.15 3.26 -2.00", "As -1.15 3.26 2.00", "As 1.15 -3.26 2.00", "As 2.31 3.26 0.00", "As -3.46 0.00 -2.00", "As 3.46 0.00 2.00", "As -3.46 0.00 2.00", "As 3.46 0.00 -2.00", "As 1.15 -3.26 -2.00", "As -2.31 -3.26 0.00", "As 0.00 0.00 4.00", "As 0.00 0.00 -4.00"]}}, "run_times": ["r²SCAN relaxation of the host alone in the dipole's cell, with a search for lower electronic states, in our DFT code (576 atoms): 30 s on one H100.", "a search of a defect's sites and shapes, with the learned potential PET-MAD, 2 runs (576 atoms): 170 to 254 s each on 16 vCPUs (Intel Xeon).", "r²SCAN relaxation of the defect in the dipole's cell, with a search for lower electronic states, in our DFT code, 27 runs (576 atoms): 28 to 244 s each on one H100.", "relaxations with a learned potential, and not DFT, 8 runs (576 atoms): 2 to 9 s each on one shared H100.", "r²SCAN relaxation of the host after the guest has left, in the dipole's cell, with a search for lower electronic states, in our DFT code, 2 runs (576 atoms): 49 to 50 s each on one H100.", "HSE06 single point of the defect in the dipole's cell, with a search for lower electronic states, in our DFT code, 5 runs (576 atoms): 48 to 57 s each on one H100.", "HSE06 single point of the host alone in the dipole's cell, with a search for lower electronic states, in our DFT code (576 atoms): 49 s on one H100.", "r²SCAN relaxation of carriers that the clean core traps, in the dipole's cell, with a search for lower electronic states, in our DFT code, 2 runs (576 atoms): 29 to 52 s each on one H100.", "HSE06 single point of carriers that the clean core traps, in the dipole's cell, with a search for lower electronic states, in our DFT code (576 atoms): 49 s on one H100.", "dielectric-dependent r²SCAN hybrid single point of the defect in the dipole's cell, with a search for lower electronic states, in our DFT code (576 atoms): 69 s on one H100.", "dielectric-dependent r²SCAN hybrid single point of the host alone in the dipole's cell, with a search for lower electronic states, in our DFT code (576 atoms): 77 s on one H100.", "r²SCAN relaxation of the host alone in the perfect supercell, with a search for lower electronic states, in our DFT code (576 atoms): 24 s on one H100.", "r²SCAN relaxation of the defect in the perfect supercell, with a search for lower electronic states, in our DFT code, 3 runs (576 atoms): 25 to 36 s each on one H100.", "HSE06 single point of the defect in the perfect supercell, with a search for lower electronic states, in our DFT code (576 atoms): 51 s on one H100.", "HSE06 single point of the host alone in the perfect supercell, with a search for lower electronic states, in our DFT code (576 atoms): 50 s on one H100.", "dielectric-dependent r²SCAN hybrid single point of the defect in the perfect supercell, with a search for lower electronic states, in our DFT code (576 atoms): 70 s on one H100.", "dielectric-dependent r²SCAN hybrid single point of the host alone in the perfect supercell, with a search for lower electronic states, in our DFT code (576 atoms): 72 s on one H100."]}